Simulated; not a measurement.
{"formula": "Cu2ZnSnS4", "space_group": "Pmn2_1", "property": "point defect", "of": {"defect": "Er on Cu's site"}, "method": {"name": "HSE06 supercell at one k-point, with the atoms held where r²SCAN left them after a search in PBEsol, and corrected for its size, with the 4f electrons of Er held in the core, as many as Er³⁺ has", "program": "VASP 6.6.1, with our DFT code for the band gap and the permittivities, and pydefect 0.10.1 for the correction", "known_error": "This sort of defect wasn't checked systematically, but donors' levels deeper than 0.1 eV were 0.3 eV from measured ones on average, and anion vacancies' 0.5 eV; any level at which the 4f shell of Er gains or loses an electron is missing, and so is any charge that needs one."}, "notes": ["Charges from +2 to 0 were calculated, in a supercell of 64 atoms whose images lie 11.9 Å apart. There, at one mean-value k-point, away from Γ, VASP relaxed nine defect structures with PBEsol, and then, with r²SCAN, the best at each charge that the defect held. A relaxation stops, often at its first step in the second functional, once it is predicted to gain under 4 meV more in the first or 8 meV in the second, and that gain is counted. One that runs out of steps may have up to 50 meV left. The size correction (after Kumagai and Oba) uses a static permittivity of 9.9 to 11.2 by axis, from our DFT code's perturbation theory with r²SCAN. That functional gives this crystal a direct gap of only 0.39 eV, so the permittivity is a rough one, from a coarse k-mesh that avoids the points of high symmetry.", "VASP then ran HSE06 on three of the defect's structures and on the perfect cell, with the atoms held. Those are the states that were stable in r²SCAN or might become so, and the hybrid hasn't tested any other charge. The valence-band top is the perfect cell's highest level, moved by r²SCAN's step from its k-point to the true top, and the gap of 1.2 eV is HSE06's by our DFT code. These values leave out spin–orbit coupling, which hardly changes the ground state's gap.", "Only the nearest neighbours are listed, so longer bonds may be left out.", "The remaining notes are on the crystal's structure and ground state.", "A real form can lie above another if it is made at high pressure or temperature. DFT can also misrank two forms, as r²SCAN puts rutile above anatase, and hcp Co above bcc.", "r²SCAN puts Cu's and Ag's filled d levels too high, so such a compound's gap is typically 0.6 to 1.1 eV too narrow, and can close."], "caution": "Some of these results are doubtful; see the notes after them.", "structure": {"cell": {"a": 7.607, "b": 6.615, "c": 6.304}, "sites": [["Cu", "4b", 0.2508, 0.1683, 0], ["Zn", "2a", 0, 0.3341, 0.4953], ["Sn", "2a", 0, 0.664, 0.9957], ["S", "2a", 0, 0.3177, 0.867], ["S", "2a", 0, 0.671, 0.383], ["S", "4b", 0.2432, 0.1554, 0.3628]], "relaxed_in": "r²SCAN", "starting_structure": "a calculated one from the Materials Project"}, "values": {"host_band_gap_eV": 1.22, "stable_charges": [2, 0], "further_charges_may_be_stable": true, "transition_levels": [{"charges": "+2/0", "above_valence_band_eV": 0.63, "below_conduction_band_eV": 0.59}]}, "ground_state": {"method": "r²SCAN", "program": "our DFT code", "energy_above_hull_meV_per_atom": 10, "magnetic_order": "none"}, "notes_on_the_results": {"notes": ["As the Fermi level rises through the gap, the defect's charge goes from +2 to 0. (+2/0) lies 0.63 eV above the valence-band top and 0.59 eV below the conduction-band bottom. It takes more than one electron at once (negative U), and there the charge +1 lies 0.38 eV higher. No negative state was found to be stable in the gap.", "Counting from the valence-band top, the study from r²SCAN's energies, in the same gap, has (+2/0) at 0.61 eV.", "At a charge of +2, it has 4 S at 2.53 to 2.58 Å, where Cu had 4 S at 2.30 Å. At a charge of 0, it has 5 S at 2.56 to 2.91 Å, where Cu had 4 S at 2.30 Å, and lies 0.7 Å off the site, and one S atom has moved 0.9 Å towards the defect's site.", "The 4f electrons of Er are held in the core, so any band edge, level or trapping that they would bring is left out. No run was made at a negative charge, since the search stops where PBEsol shows no level of the defect's own for more electrons, so such a state isn't ruled out. Not every starting structure settled in the search for a distortion that traps an electron at a charge of +2, so a lower state at a charge of +1 may have been missed.", "The remaining notes are on the crystal's structure and ground state.", "Another structure of this formula, a measured one (COD 4328658) in space group I-4, lies 8 meV per atom below the crystal."]}, "run_times": {"this_property": ["Our DFT code, r²SCAN single point (16 atoms, 36 k-points): 27 s on 4 vCPUs (Intel Xeon).", "Our DFT code, HSE06 single point (16 atoms, 54 k-points): 2.9 min on 16 vCPUs (AMD EPYC).", "Our DFT code, r²SCAN single point with band energies (16 atoms, 64 k-points, bands at 4 k-points): 48 s on 4 vCPUs (Intel Xeon).", "Our DFT code, r²SCAN DFPT permittivity and Born charges with their ground state (16 atoms, 36 k-points): 5.3 min on 16 vCPUs (AMD EPYC).", "Our DFT code, r²SCAN DFPT Γ-point phonons with their ground state (16 atoms, 36 k-points): 75 min on 16 vCPUs (AMD EPYC).", "pydefect, finite-size charge corrections, 8 runs: 2 to 3 s each on 4 vCPUs, summing to 18 s.", "Its runs, timed or not, include those on the perfect crystal, and the semilocal search for the defect's structures."]}}